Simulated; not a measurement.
{"formula": "BaMg5Sn2", "space_group": "Immm", "property": "Bader charges", "method": {"name": "r²SCAN, with Bader's analysis of an all-electron density by linearised augmented plane waves (LAPW), on the structure that was relaxed by PAW", "program": "The DFT code, after a first analysis in the DFT code", "known_error": "LAPW is used since a first analysis by PAW showed a very flat density between the atoms. There a small change of the density can create, remove or multiply the electrons outside the atoms, and the DFT code warns that even a small error or strain can change an atom's charge by over 1 e. We give no figure for LAPW's own error, and these values are for one functional, one volume and one k-mesh, and for its default basis. A larger basis can still change or remove a faint maximum."}, "notes": ["Sites are numbered by element in the order of the structure's list, and are given only where an element's atoms differ by 0.05 e or more.", "A Bader charge is not an oxidation state: in a salt it's usually smaller, and in an alloy it also counts how the atoms share the space.", "Our own script averages the atoms' charges, and gives any maximum of the density on a bond between two like atoms of a non-metal or metalloid to those atoms.", "Electrons between the atoms, as in an electride, count as an atom's unless the density has a maximum there.", "The values leave out spin–orbit coupling."], "structure": {"cell": {"a": 4.615, "b": 8.453, "c": 11.25}, "sites": [["Ba", "2a", 0, 0, 0], ["Mg", "2d", 0.5, 0, 0.5], ["Mg", "8l", 0, 0.1808, 0.3565], ["Sn", "4j", 0.5, 0, 0.2448]], "relaxed_in": "r²SCAN", "starting_structure": "a calculated one from the Alexandria database"}, "values": {"mean_charges_e": {"Ba": 1.19, "Mg": 0.99, "Sn": -3.06}, "charges_of_unlike_sites_e": {"Mg1": 1.26, "Mg2": 0.92}, "mean_basin_volumes_Å3": {"Ba": 31.3, "Mg": 14.3, "Sn": 58.4}}, "ground_state": {"method": "r²SCAN", "program": "dft", "energy_above_hull_meV_per_atom": 23, "magnetic_order": "none"}, "notes_on_the_results": {"notes": ["LAPW finds no maxima of the density that belong to no atom, but a small change of the density could create some.", "A run by PAW on the same build, with a cutoff of 700 eV, has no electrons outside the atoms, and the same charges within 0.01 e."]}, "run_times": {"this_property": ["r²SCAN single point with Bader charges (8 atoms, 432 k-points): 27 s on 4 vCPUs (AMD EPYC).", "r²SCAN all-electron LAPW single point with Bader charges (8 atoms, 432 k-points): 68 s on 4 vCPUs (Intel Xeon).", "r²SCAN single point with Bader charges (8 atoms, 432 k-points, 700 eV cutoff): 28 s on 4 vCPUs (Intel Xeon).", "Together these used 8.2 vCPU-minutes."]}}